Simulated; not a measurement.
{"formula": "MgPuCl6", "space_group": "C2/m", "property": "relaxed structure and formation energy", "method": {"name": "r²SCAN+rVV10", "program": "dft", "known_error": "On compounds of Pa to Cm in our tests, with or without rVV10, it missed over 50 measured formation enthalpies by 0.07 to 0.08 eV per atom and 147 volumes by 2.2% on average."}, "notes": ["A learned potential took the relaxation's first steps, and DFT finished it. No distortion of lower symmetry was looked for, except any that an order of spins or orbitals brings, so the crystal may be unstable against one.", "The values with spin–orbit coupling rest on a further run, with no atom moved and the spins started along c. All the others leave it out. With Pa to Cm we haven't tested the coupling's effect on the formation energy against measurement, and it can differ much between functionals and between programs.", "The hull is built from a list of measured and predicted phases of these elements, in the same method. Most of those were relaxed by a learned potential and then loosely by DFT, which in a few left the potential's cell as it was.", "In our tests the cohesive energies of Th to Cm missed by up to 1 eV per atom.", "The density takes Pu's mass number as 244.", "A label such as Cl1 counts that element's sites, in the structure's order.", "Our list of phases has no other structure of this formula, so none was compared.", "A partly filled 5f shell has several states in r²SCAN, and a calculation can end in one that is up to 0.1 eV per atom above the lowest, with another gap and another ranking of the magnetic orders.", "The moments on plutonium are the spins alone, without the orbital moment, which opposes the spin and is usually as large or larger. The real moments on plutonium, and their order, may be quite different, or they may vanish.", "Plutonium has no stable isotope, so this crystal is radioactive.", "r²SCAN+rVV10 can choose the wrong magnetic order, or give one to a crystal that really has none."], "caution": "Some of these results are doubtful; see the notes after them.", "structure": {"cell": {"a": 6.373, "b": 10.828, "c": 6.351, "beta": 107.08}, "sites": [["Mg", "2a", 0, 0, 0], ["Pu", "2d", 0, 0.5, 0.5], ["Cl", "4i", 0.2494, 0, 0.7546], ["Cl", "8j", 0.2365, 0.1578, 0.2403]], "relaxed_in": "r²SCAN+rVV10", "before_relaxation": {"source": "a calculated one from the Alexandria database", "space_group": "C2/m", "cell": {"a": 6.412, "b": 12.723, "c": 6.42, "beta": 107.56}, "sites": [["Mg", "2a", 0, 0, 0], ["Pu", "2d", 0, 0.5, 0.5], ["Cl", "4i", 0.2503, 0, 0.7485], ["Cl", "8j", 0.2398, 0.1359, 0.2392]]}}, "values": {"formation_energy_eV_per_atom": -2.136, "energy_above_hull_meV_per_atom": 45, "cohesive_energy_eV_per_atom": 3.81, "band_gap_eV": 1.05, "gap_is_direct": false, "least_direct_gap_eV": 1.18, "density_g_per_cm3": 3.81, "volume_Å3_per_atom": 26.19, "magnetic_order": "ferromagnetic", "kind_of_order_is_decided_in_this_method": false, "net_moment_μB_per_formula_unit": 4.0, "formation_energy_with_spin_orbit_eV_per_atom": -2.15, "band_gap_with_spin_orbit_eV": 1.06, "dimensions_of_bonding": 2, "is_polar": false, "nearest_neighbours_Å": {"Mg–Cl": 2.48, "Pu–Cl": 2.58}, "neighbours": {"Mg": "6 Cl (4 at 2.48 and 2 at 2.53 Å) [MgCl₆ octahedron, angles 87 to 93°]", "Pu": "6 Cl (2 at 2.58 and 4 at 2.61 Å) [PuCl₆ octahedron, angles 82 to 98°]", "Cl1": "1 Mg at 2.53 Å and 1 Pu at 2.58 Å", "Cl2": "1 Mg at 2.48 Å and 1 Pu at 2.61 Å"}, "shortest_distances_of_other_pairs_Å": {"Mg–Pu": 3.78}, "lowest_mixture_of_other_formulas": [{"formula": "PuCl4", "space_group": "C2/c", "share_of_atoms": 0.625, "formation_energy_eV_per_atom": -2.151, "structure_is_by_analogy": true}, {"formula": "MgCl2", "space_group": "R-3m", "share_of_atoms": 0.375, "formation_energy_eV_per_atom": -2.229, "structure_is_from": "the Materials Project"}], "energy_above_that_mixture_meV_per_atom": 45}, "notes_on_the_results": {"notes": ["The lowest orders that were compared lie within 1 meV per magnetic atom of each other, so in this method the crystal would order only below about 10 K, if at all, unless other pairs of spins couple more strongly.", "Through its 6 Cl, Mg shares edges with 2 Pu, and corners with 2 Pu. Through its 6 Cl, Pu shares edges with 2 Mg, and corners with 2 Mg.", "The strongest bonds, judged by their lengths, form layers, and the shortest contact between those is Cl–Cl at 3.69 Å.", "The formation energy is relative to hcp Mg, distorted δ-Pu (not its usual form, antiferromagnetic in r²SCAN+rVV10, unlike the real metal) and Cl₂ molecules.", "The magnetic order is undecided, since the lowest states are too close to rank with confidence.", "The gap depends on the order: in r²SCAN+rVV10 and on the same k-points, another state, with opposed spins and no net moment, has a gap that is 0.10 eV wider.", "The band gap is indirect, from Γ to a point near k = (0.47, 0, −0.52). Both edges of the gap belong to the majority spin. The least direct gap within one spin lies at Γ. r²SCAN puts the filled 5f levels of plutonium too high and the empty ones too low, so the real gap may be much wider than r²SCAN's, as it was by 1.5 to 2 eV in our tests of three dioxides. Here k is in the reciprocal axes of the conventional cell."]}, "run_times": {"relaxation_and_ground_state": ["The learned potential PET-OMat, first guess at the structure, which DFT may not use (8 atoms): 10 s on 4 vCPUs (AMD EPYC).", "r²SCAN+rVV10 single point, 11 runs (spin-polarised): from 18 s (8 atoms, 30 k-points, light settings) to 58 s (16 atoms, 16 k-points, light settings) on 4 vCPUs (AMD EPYC), summing to 5.9 min.", "r²SCAN+rVV10 single point, 6 runs (spin-polarised, light settings): from 14 s (16 atoms, 18 k-points) to 25 s (16 atoms, 48 k-points) on 16 vCPUs, summing to 1.9 min.", "r²SCAN+rVV10 relaxation, 4 runs (spin-polarised): from 25 s (8 atoms, 45 k-points, 2 steps) to 2.0 min (8 atoms, 36 k-points, 12 steps) on 16 vCPUs (AMD EPYC), summing to 5.2 min.", "r²SCAN+rVV10 single point with band energies, 2 runs (8 atoms, 192 k-points, spin-polarised): 28 s (bands at 85 k-points) and 29 s (bands at 24 k-points) on 16 vCPUs (AMD EPYC).", "r²SCAN+rVV10 single point with band energies (8 atoms, 30 k-points, bands at 19 k-points, spin-polarised): 40 s on 4 vCPUs (AMD EPYC).", "r²SCAN+rVV10+SOC single point with band energies (8 atoms, 30 k-points, bands at 19 k-points): 64 s on 16 vCPUs (AMD EPYC).", "Together these used 2.9 vCPU-hours."]}}